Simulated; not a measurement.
{"formula": "Sr3(BO3)P", "space_group": "P6_3/mmc", "property": "point defect", "of": {"defect": "O on P's site"}, "method": {"name": "DD-RSH-CAM supercell at one k-point, with the atoms held where r²SCAN left them after a search in PBEsol, and corrected for its size", "program": "VASP 6.6.1, with our DFT code for the band gap and the permittivities, and pydefect 0.10.1 for the correction", "known_error": "This sort of defect wasn't checked systematically, but donors' levels deeper than 0.1 eV were 0.4 eV from measured ones on average, and anion vacancies' 0.2 eV."}, "notes": ["Charges from +1 to −1 were calculated, in a supercell of 64 atoms whose images lie 10.5 Å apart. There, at one mean-value k-point, away from Γ, VASP relaxed 13 defect structures with PBEsol, and then, with r²SCAN, the best at each charge that the defect held. A relaxation stops, often at its first step in the second functional, once it is predicted to gain under 4 meV more in the first or 8 meV in the second, and that gain is counted. One that runs out of steps may have up to 50 meV left. The size correction (after Kumagai and Oba) uses a static permittivity of 10.5 to 12.6 by axis.", "In our tests on nine oxides of Zn, Cd or main-group metals, DD-RSH-CAM's gap was always wider than the measured one, by 0.7 eV on average. So this gap may be too wide, and levels may lie nearer one edge or both than is given.", "The remaining notes are on the crystal's structure and ground state.", "The gap in r²SCAN is typically 20 to 30% too narrow, by our tests."], "caution": "Some of these results are doubtful; see the notes after them.", "structure": {"cell": {"a": 5.262, "c": 12.742}, "sites": [["Sr", "2b", 0, 0, 0.25], ["Sr", "4f", "1/3", "2/3", 0.6009], ["B", "2c", "1/3", "2/3", 0.25], ["P", "2a", 0, 0, 0], ["O", "6h", 0.4845, 0.969, 0.25]], "relaxed_in": "r²SCAN", "starting_structure": "a measured one from the Crystallography Open Database"}, "values": {"host_band_gap_eV": 3.57, "stable_charges": [1, 0, -1], "transition_levels": [{"charges": "+1/0", "above_valence_band_eV": 2.06, "below_conduction_band_eV": 1.5}, {"charges": "0/-1", "above_valence_band_eV": 2.88, "below_conduction_band_eV": 0.68}]}, "ground_state": {"method": "r²SCAN", "program": "our DFT code", "energy_above_hull_meV_per_atom": 0, "magnetic_order": "none"}, "notes_on_the_results": {"notes": ["VASP then ran DD-RSH-CAM on three of the defect's structures and on the perfect cell, with the atoms held. Those are the states that were stable in r²SCAN or might become so, and the hybrid hasn't tested any other charge. The valence-band top is the perfect cell's highest level, moved by r²SCAN's step from its k-point to the true top, and the gap of 3.6 eV is DD-RSH-CAM's by our DFT code. DD-RSH-CAM's share of exact exchange falls from 100% at short range to 23% at long range, which is the inverse of the crystal's electronic permittivity, and is half way between at 0.4 Å.", "As the Fermi level rises through the gap, the defect's charge goes from +1 to 0, then −1. (+1/0) lies 2.06 eV above the valence-band top and 1.50 eV below the conduction-band bottom. (0/−1) lies 2.88 eV above the valence-band top and 0.68 eV below the conduction-band bottom.", "Counting from the valence-band top, the study from r²SCAN's energies, in HSE06's gap of 2.9 eV, has (+1/0) at 1.70 eV; (0/−1) at 2.57 eV. That puts (+1/0) 1.21 eV and (0/−1) 0.34 eV below HSE06's conduction-band bottom.", "At a charge of +1, it has 4 Sr at 2.57 to 2.70 Å, where P had 8 Sr at 3.19 to 3.30 Å (of which 4 Sr are now 3.93 to 4.37 Å away), and lies 1.1 Å off the site. At a charge of 0, with one unpaired electron and 35% of the atoms' spin on one O, it has 4 Sr at 2.45 to 2.67 Å, where P had 8 Sr at 3.19 to 3.30 Å (of which 4 Sr are now 4.21 to 4.64 Å away), and lies 1.6 Å off the site. At a charge of −1, it has 4 Sr at 2.38 to 2.69 Å and 1 B at 2.79 Å, where P had 8 Sr at 3.19 to 3.30 Å (of which 4 Sr are now 4.49 to 4.91 Å away), and lies 2.0 Å off the site.", "At a charge of −1 it has moved so far that it is really an interstitial beside a vacancy. Only the nearest neighbours are listed, so longer bonds may be left out."]}, "run_times": {"this_property": ["Our DFT code, r²SCAN DFPT permittivity and Born charges with their ground state (16 atoms, 75 k-points, further k-points of its own for the field's response): 12 s on 16 vCPUs (AMD EPYC).", "Our DFT code, RPA@r²SCAN dielectric matrix at one q-point with its ground state (16 atoms, 4 k-points, 1,275 empty bands, 150 eV screening cutoff): 30 s on 16 vCPUs (AMD EPYC).", "Our DFT code, DD-RSH-CAM single point (16 atoms, 50 k-points): 46 s on 16 vCPUs (AMD EPYC).", "Our DFT code, DD-RSH-CAM's screened stand-in single point with band energies (16 atoms, 50 k-points, bands at 2 k-points): 81 s on 16 vCPUs (AMD EPYC).", "Our DFT code, r²SCAN single point (16 atoms, 50 k-points): 11 s on 4 vCPUs (AMD EPYC).", "Our DFT code, HSE06 single point with band energies (16 atoms, 50 k-points, bands at 2 k-points): 55 s on 16 vCPUs (AMD EPYC).", "Our DFT code, r²SCAN single point with band energies (16 atoms, 108 k-points, bands at 4 k-points): 12 s on 4 vCPUs (AMD EPYC).", "Our DFT code, r²SCAN DFPT Γ-point phonons, permittivity and Born charges with their ground state (16 atoms, 75 k-points, further k-points of its own for the field's response): 39 s on 16 vCPUs (AMD EPYC).", "pydefect, finite-size charge corrections, 13 runs: 2 to 4 s each on 4 vCPUs (AMD EPYC), summing to 30 s.", "Its runs, timed or not, include those on the perfect crystal, and the semilocal search for the defect's structures."]}}